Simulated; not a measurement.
{"formula": "K2Sn2S5", "space_group": "C2/c", "property": "relaxed structure and ground state", "method": {"name": "r²SCAN", "program": "ABINIT 10.8.3", "in_general": "The crystal is relaxed with density functional theory in ABINIT, a plane-wave PAW code, using r²SCAN, a meta-GGA functional, with spin. DFT starts from a learned potential's guess (PET-MAD or PET-OMat) where that lies near the starting structure, and from the starting structure too where the guess goes far. A few collinear magnetic orders are tried wherever a moment survives, and the relaxation keeps the starting symmetry unless such an order lowers it. All this is at 0 K, for perfectly ordered crystals, without zero-point energy, spin–orbit coupling, a Hubbard U or long-range dispersion forces. ABINIT's PAW files are the JTH set, which was made with PBE."}, "structure": {"cell": {"a": 11.137, "b": 7.843, "c": 11.696, "beta": 108.3}, "sites": [["K", "8f", 0.2192, 0.1658, 0.317], ["Sn", "8f", 0.0937, 0.3433, 0.9423], ["S", "4e", 0, 0.8166, 0.25], ["S", "8f", 0.0185, 0.3685, 0.1173], ["S", "8f", 0.1966, 0.0514, 0.038]], "relaxed_in": "r²SCAN", "starting_structure": "a calculated one from the Materials Project", "before_relaxation": {"space_group": "C2/c", "cell": {"a": 11.124, "b": 7.84, "c": 11.684, "beta": 108.38}, "sites": [["K", "8f", 0.2193, 0.165, 0.3168], ["Sn", "8f", 0.0939, 0.3439, 0.9422], ["S", "4e", 0, 0.8164, 0.25], ["S", "8f", 0.0191, 0.3687, 0.1175], ["S", "8f", 0.1964, 0.0512, 0.0379]]}}, "values": {"volume_Å3_per_atom": 26.94, "density_g_per_cm3": 3.26, "formation_energy_eV_per_atom": -0.918, "band_gap_eV": 1.82, "least_direct_gap_eV": 2.06, "magnetic_order": "none"}, "notes_on_the_results": {"notes": ["Relaxed K₂Sn₂S₅: space group C2/c, 18 atoms in the primitive cell, 26.94 Å³ per atom, 3.26 g/cm³", "Neighbours: K has 8 S at 3.11 to 3.65 Å [1 more S at 4.02 Å]. Sn has 5 S at 2.42 to 2.65 Å [SnS₅ trigonal bipyramid]. S1 has 2 Sn at 2.50 Å (120° apart) and 4 K (2 at 3.59 and 2 at 3.65 Å). S2 has 2 Sn at 2.45 and 2.57 Å (96° apart) and 3 K (1 at 3.11, 1 at 3.38 and 1 at 3.63 Å). S3 has 2 Sn at 2.42 and 2.65 Å (91° apart) and 3 K (1 at 3.17, 1 at 3.32 and 1 at 3.45 Å). The shortest Sn–Sn distance is 3.62 Å and K–Sn 3.87 Å.", "Formation energy: −0.918 eV per atom, from bcc K (space group Im-3m), grey Sn (space group Fd-3m) and orthorhombic S₈ (space group Fddd).", "Magnetism: no moments survive from a start with parallel spins.", "Band gap (r²SCAN): 1.82 eV, indirect, from the zone-boundary point k = (1, 0, 0) to Γ. The least direct gap is 2.06 eV, at Γ. Here k is in the reciprocal axes of the conventional cell."]}, "run_times": {"this_calculation": ["ABINIT, r²SCAN single point, 2 runs (18 atoms): 7.7 min (15 k-points, spin-polarised, light settings) and 8.4 min (48 k-points) on 16 vCPUs (AMD EPYC).", "The learned potential PET-OMat, finite-difference Hessian to precondition DFT's relaxation (18 atoms): 7 s on 4 vCPUs (AMD EPYC).", "ABINIT, r²SCAN relaxation (18 atoms, 15 k-points, 3 steps): 16 min on 16 vCPUs (AMD EPYC).", "ABINIT, r²SCAN single point with band energies (18 atoms, 24 k-points, bands at 88 k-points): 17 min on 16 vCPUs (AMD EPYC).", "Together these used 13 vCPU-hours."]}}